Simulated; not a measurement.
{"formula": "Sr2AgIn3Al4", "space_group": "P-4m2", "property": "orbital make-up of the electronic states", "method": {"name": "r²SCAN, with Löwdin's projections of the states", "program": "our DFT code", "known_error": "In our tests on 61 crystals, our DFT code and VASP agreed within 0.05 eV on a centre and 1 point on a share nine times in ten, but another choice of orbitals often changes a share by 10 to 60% of itself, and typically moves a centre by 0.1 eV, or by 0.3 for an early metal's d and 0.7 for a metal's p."}, "notes": ["Our DFT code projects the states on free atoms' orbitals, made orthogonal by Löwdin's method, and our own script averages over energy, so counts and shares are approximate.", "A shell's centre is the mean energy of the middle 80% of its filled states, over all its element's atoms, and its marks are the means around their 10% and 90% points. Its count includes its share of the bonds, so a formally empty shell has one too.", "Energies are from the Fermi level, and states are counted down to −12 eV, or −17 for In 5s, In 5p and Al 3p. A shell may have gaps between its marks, so its centre is a mean and needn't be a level. Weight in a distant band can pull a mark far out, and the centre too.", "Densities of states are of both spins, and are converged to about 5%, except beside narrow peaks and in dips. Those at the Fermi level are averaged over about 0.1 eV, so beside a steep edge they take in its tail.", "The rest of the states lies in shells that aren't named, such as most elements' outer s, or in no orbital, as between the atoms. Most metals' empty p shells aren't projected on, so their neighbours' counts and shares take in part of that weight.", "The empty d shell of Sr is projected on for the shares, and not for the counts.", "The d shell of Sr is wide enough to take in part of the neighbours' states, so its weight at the Fermi level can be too high.", "These states are calculated without spin–orbit coupling, which would split In 5p."], "structure": {"cell": {"a": 4.532, "c": 11.796}, "sites": [["Sr", "2g", 0, 0.5, 0.2442], ["Ag", "1a", 0, 0, 0], ["In", "1b", 0.5, 0.5, 0], ["In", "2g", 0, 0.5, 0.64], ["Al", "1c", 0.5, 0.5, 0.5], ["Al", "1d", 0, 0, 0.5], ["Al", "2g", 0, 0.5, 0.8699]], "relaxed_in": "r²SCAN", "starting_structure": "a calculated one from the Alexandria database"}, "values": {"filled_shells": {"Ag 4d": {"electrons_per_atom": 9.8, "centre_eV": -5.2, "lower_mark_eV": -5.9, "upper_mark_eV": -4.3}, "In 5s": {"electrons_per_atom": 1.1, "centre_eV": -6.31, "lower_mark_eV": -8.6, "upper_mark_eV": -2.5}, "In 5p": {"electrons_per_atom": 2.5, "centre_eV": -2.91, "lower_mark_eV": -6.4, "upper_mark_eV": -0.7}, "Al 3p": {"electrons_per_atom": 2.3, "centre_eV": -2.92, "lower_mark_eV": -7.3, "upper_mark_eV": -0.6}}, "states_at_the_fermi_level_per_eV_per_atom": 0.24, "mean_states_per_eV_per_atom_in_ranges_from_the_fermi_level": {"−1.5 to 0 eV": 0.4, "−0.3 to 0 eV": 0.32, "0 to 0.3 eV": 0.22, "0 to 1.5 eV": 0.33}, "shares_at_the_fermi_level_percent": {"Al 3p": 37, "In 5p": 23, "Sr 4d": 22, "Ag 4d": 2, "In 5s": 2, "the rest": 14}, "states_at_the_fermi_level_per_eV_per_atom_of_its_element": {"Sr 4d": 0.27, "Ag 4d": 0.052, "In 5s": 0.016, "In 5p": 0.18, "Al 3p": 0.22}}, "ground_state": {"method": "r²SCAN", "program": "our DFT code", "energy_above_hull_meV_per_atom": 61, "magnetic_order": "none"}, "notes_on_the_results": {"notes": ["Within 1.5 eV of the Fermi level the density of states, per eV and atom and averaged over about 0.1 eV, is highest (0.55) at +1.20 eV. Within 1.5 eV of the Fermi level it is lowest (0.21) at +0.20 eV."]}, "run_times": {"this_property": ["Our DFT code, r²SCAN single point with density of states, 2 runs (10 atoms, 192 k-points, 1,350-point k-mesh for the density of states): 24 to 29 s each on 16 vCPUs (AMD EPYC).", "Of these, the runs added for the analysis of the shells (methods run: r²SCAN) used 6.4 vCPU-minutes.", "Of these, the runs added for the analysis of the Fermi level (methods run: r²SCAN) used 7.7 vCPU-minutes.", "A calculation may also rest on runs that weren't added for it."]}}